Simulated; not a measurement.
{"formula": "BaSn2O2(OH)2", "space_group": "P2_1/m", "property": "point defect", "of": {"defect": "O vacancy", "site": ["O", "4f", 0.1466, 0.5013, 0.7247]}, "method": {"name": "DD-RSH-CAM supercell at one k-point, with the atoms held where r²SCAN+rVV10 left them after a search in PBEsol, and corrected for its size", "program": "VASP 6.6.1, with our DFT code for the band gap and the permittivities, and pydefect 0.10.1 for the correction", "known_error": "Seven anion vacancies' levels were 0.2 eV from measured ones on average."}, "notes": ["Charges from +4 to 0 were calculated, in a supercell of 72 atoms whose images lie 10.3 Å apart. There, at one mean-value k-point, away from Γ, VASP relaxed 16 defect structures with PBEsol, and then, with r²SCAN+rVV10, the best at each charge that the defect held. A relaxation stops, often at its first step in the second functional, once it is predicted to gain under 4 meV more in the first or 8 meV in the second, and that gain is counted. One that runs out of steps may have up to 50 meV left. The size correction (after Kumagai and Oba) uses a static permittivity of 7.1 to 15.0 by axis. Of three sites it is on the one that is lowest at a charge of +2, by 0.50 and 1.36 eV in PBEsol. Its other charges were started only there, and on another site its levels may differ. Of the four sites that O has, only three were calculated.", "VASP then ran DD-RSH-CAM on three of the defect's structures and on the perfect cell, with the atoms held. Those are the states that were stable in r²SCAN or might become so, and the hybrid hasn't tested any other charge. The valence-band top is the perfect cell's highest level, moved by r²SCAN's step from its k-point to the true top, and the gap of 3.3 eV is DD-RSH-CAM's by our DFT code. These values leave out spin–orbit coupling, which hardly changes the ground state's gap. DD-RSH-CAM's share of exact exchange falls from 100% at short range to 23% at long range, which is the inverse of the crystal's electronic permittivity, and is half way between at 0.4 Å.", "In our tests on nine oxides of Zn, Cd or main-group metals, DD-RSH-CAM's gap was always wider than the measured one, by 0.7 eV on average. So this gap may be too wide, and levels may lie nearer one edge or both than is given.", "The remaining notes are on the crystal's structure and ground state.", "The gap in r²SCAN+rVV10 is typically 20 to 30% too narrow, by our tests."], "caution": "Some of these results are doubtful; see the notes after them.", "values": {"host_band_gap_eV": 3.33, "stable_charges": [2, 1, 0], "further_charges_may_be_stable": true, "transition_levels": [{"charges": "+2/+1", "above_valence_band_eV": 1.07, "below_conduction_band_eV": 2.26}, {"charges": "+1/0", "above_valence_band_eV": 1.67, "below_conduction_band_eV": 1.66}]}, "structure": {"cell": {"a": 7.181, "b": 5.731, "c": 7.514, "beta": 108.46}, "sites": [["Ba", "2e", 0.191, 0.25, 0.4351], ["Sn", "2e", 0.0873, 0.25, 0.8927], ["Sn", "2e", 0.6475, 0.25, 0.1425], ["O", "2e", 0.5289, 0.25, 0.3593], ["O", "2e", 0.7942, 0.25, 0.7081], ["O", "4f", 0.1466, 0.5013, 0.7247], ["H", "2e", 0.6348, 0.25, 0.4805], ["H", "2e", 0.7042, 0.25, 0.7808]], "relaxed_in": "r²SCAN+rVV10", "starting_structure": "a measured one from the Crystallography Open Database"}, "ground_state": {"method": "r²SCAN+rVV10", "program": "our DFT code", "energy_above_hull_meV_per_atom": 30, "magnetic_order": "none"}, "notes_on_the_results": {"notes": ["As the Fermi level rises through the gap, the defect's charge goes from +2 to +1, then 0. (+2/+1) lies 1.07 eV above the valence-band top and 2.26 eV below the conduction-band bottom. (+1/0) lies 1.67 eV above the valence-band top and 1.66 eV below the conduction-band bottom. No negative state was found to be stable in the gap.", "Counting from the valence-band top, the study from r²SCAN+rVV10's energies, in HSE06's gap of 2.7 eV, has (+2/+1) at 0.56 eV; (+1/0) at 1.14 eV. That puts (+2/+1) 2.09 eV and (+1/0) 1.51 eV below HSE06's conduction-band bottom.", "At a charge of +2, its 2 nearest Sn (at first 2.06 Å away) move about 0.35 Å outwards. At a charge of +1, with one unpaired electron and 63% of the atoms' spin on two Sn, its 2 nearest Sn (at first 2.06 Å away) move about 0.05 Å inwards. At a charge of 0, its 2 nearest Sn (at first 2.06 Å away) move about 0.15 Å inwards.", "No run was made at a negative charge, since the search stops where PBEsol shows no level of the defect's own for more electrons, so such a state isn't ruled out.", "The remaining notes are on the crystal's structure and ground state.", "The crystal's relaxation began in space group P2_1 with 18 atoms in the primitive cell, and ended within 0.03 Å of the higher symmetry of space group P2_1/m."]}, "run_times": {"this_property": ["Our DFT code, r²SCAN DFPT permittivity and Born charges with their ground state (18 atoms, 60 k-points, further k-points of its own for the field's response): 28 s on 16 vCPUs (AMD EPYC).", "Our DFT code, RPA@r²SCAN dielectric matrix at one q-point with its ground state (18 atoms, 2 k-points, 1,224 empty bands, 150 eV screening cutoff): 45 s on 16 vCPUs (Intel Xeon).", "Our DFT code, DD-RSH-CAM single point (18 atoms, 36 k-points): 2.8 min on 16 vCPUs (Intel Xeon).", "Our DFT code, DD-RSH-CAM's screened stand-in single point with band energies (18 atoms, 36 k-points, bands at 2 k-points): 2.6 min on 16 vCPUs (Intel Xeon).", "Our DFT code, r²SCAN single point (18 atoms, 36 k-points): 29 s on 4 vCPUs (AMD EPYC).", "Our DFT code, r²SCAN single point (18 atoms, 150 k-points): 12 s on 16 vCPUs (AMD EPYC).", "Our DFT code, r²SCAN single point with band energies, 2 runs (18 atoms, 36 k-points): 11 s (bands at 47 k-points) and 18 s (bands at 93 k-points) on 16 vCPUs (AMD EPYC).", "Our DFT code, r²SCAN single point with band energies (18 atoms, 36 k-points, bands at 27 k-points): 45 s on 4 vCPUs (AMD EPYC).", "Our DFT code, HSE06 single point with band energies (18 atoms, 36 k-points, bands at 2 k-points): 88 s on 16 vCPUs (AMD EPYC).", "Our DFT code, r²SCAN single point with band energies (18 atoms, 64 k-points, bands at 4 k-points): 38 s on 4 vCPUs (Intel Xeon).", "Our DFT code, r²SCAN DFPT Γ-point phonons, permittivity and Born charges with their ground state (18 atoms, 60 k-points, further k-points of its own for the field's response): 46 s on 16 vCPUs (AMD EPYC).", "pydefect, finite-size charge corrections, 17 runs: 1 to 3 s each on 4 vCPUs, summing to 37 s.", "Its runs, timed or not, include those on the perfect crystal, and the semilocal search for the defect's structures."]}}